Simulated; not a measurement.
{"formula": "C20H36NiS8", "space_group": "P-1", "property": "effective masses", "method": {"name": "r²SCAN+rVV10 without spin–orbit coupling or phonons, as the bare bands' conductivity masses, averaged over each edge's carriers at 300 K", "program": "The DFT code and BoltzTraP2 26.3.1"}, "notes": ["A carrier's mass is the harmonic mean over directions.", "The distance to the next band is the least at one k-point, among the states within 0.1 eV of the edge.", "A density-of-states mass gives the effective density of states at 300 K, and can lie under the conductivity mass where a band isn't parabolic.", "Values are capped at 50 mₑ. A heavier mass is only rough, and the interpolation's noise can make it far too light.", "Coordinates of k are in the reciprocal axes of the conventional cell."], "caution": "The crystal's structure or ground state is in some doubt; see the notes after the results.", "structure": {"cell": {"a": 5.493, "b": 8.552, "c": 14.576, "alpha": 101.31, "beta": 91.88, "gamma": 98.75}, "sites": [["Ni", "1a", 0, 0, 0], ["C", "2i", 0.0413, 0.0129, 0.7937], ["C", "2i", 0.0917, 0.5309, 0.8692], ["C", "2i", 0.1204, 0.5697, 0.1967], ["C", "2i", 0.2534, 0.1167, 0.8371], ["C", "2i", 0.2484, 0.6448, 0.4391], ["C", "2i", 0.2795, 0.6212, 0.8158], ["C", "2i", 0.2973, 0.168, 0.3458], ["C", "2i", 0.3106, 0.6619, 0.1452], ["C", "2i", 0.3616, 0.6775, 0.5389], ["C", "2i", 0.3952, 0.2046, 0.4477], ["H", "2i", 0.0201, 0.617, 0.9234], ["H", "2i", 0.0466, 0.6544, 0.2509], ["H", "2i", 0.0808, 0.5545, 0.4286], ["H", "2i", 0.1796, 0.4514, 0.9056], ["H", "2i", 0.1962, 0.7063, 0.7826], ["H", "2i", 0.2091, 0.4897, 0.2324], ["H", "2i", 0.2004, 0.7549, 0.4209], ["H", "2i", 0.2264, 0.7386, 0.1059], ["H", "2i", 0.2329, 0.7277, 0.5879], ["H", "2i", 0.2557, 0.2767, 0.3239], ["H", "2i", 0.26, 0.2548, 0.4937], ["H", "2i", 0.3507, 0.5369, 0.7607], ["H", "2i", 0.3781, 0.6008, 0.3887], ["H", "2i", 0.393, 0.5645, 0.5583], ["H", "2i", 0.435, 0.6903, 0.8621], ["H", "2i", 0.4037, 0.5796, 0.0966], ["H", "2i", 0.4332, 0.1183, 0.3003], ["H", "2i", 0.4252, 0.0924, 0.4686], ["S", "2i", 0.0179, 0.019, 0.3274], ["S", "2i", 0.1569, 0.0797, 0.1385], ["S", "2i", 0.3026, 0.146, 0.9559], ["S", "2i", 0.4603, 0.2096, 0.7689]], "relaxed_in": "r²SCAN+rVV10", "starting_structure": "a measured one from the Crystallography Open Database"}, "values": {"electron_mass_mₑ": 8.4, "electron_masses_by_direction_mₑ": {"along a": 2.9, "at 4° from c": "over 50", "at 3° from the normal to the ac plane": "over 50"}, "electron_density_of_states_mass_mₑ": 7.3, "effective_density_of_conduction_states_at_300_K_per_cm3": 5e+20, "conduction_bottom_at": "zone-boundary point k = (0.5, 0, −0.5)", "distance_to_the_next_conduction_band_eV": 1.03, "hole_mass_mₑ": 6.2, "hole_masses_by_direction_mₑ": {"along a": 2.3, "at 14° from [01−1]": 44, "at 17° from [011]": "over 50"}, "hole_density_of_states_mass_mₑ": 5.4, "effective_density_of_valence_states_at_300_K_per_cm3": 3.2e+20, "valence_top_at": "zone-boundary point k = (0, 0.5, −0.5)", "distance_to_the_next_valence_band_eV": 0.72}, "ground_state": {"method": "r²SCAN+rVV10", "program": "dft", "energy_above_hull_meV_per_atom": 78, "magnetic_order": "none"}, "notes_on_the_results": {"notes": ["Electrons, whose edge lies at the zone-boundary point k = (0.5, 0, −0.5): 2.87 mₑ along a, 140 at 4° from c and 690 at 3° from the normal to the ac plane, with a harmonic mean of 8.39. Their density-of-states mass, with all bands and valleys, is 7.33 mₑ. At the edge's own wavevector, the next band lies 1.17 eV higher. Among the states within 0.1 eV of the edge, that vertical distance falls to about 1.03 eV.", "Holes, whose edge lies at the zone-boundary point k = (0, 0.5, −0.5): 2.26 mₑ along a, 43.7 at 14° from [01−1] and 51 at 17° from [011], with a harmonic mean of 6.19. Their density-of-states mass, with all bands and valleys, is 5.44 mₑ. At the edge's own wavevector, the next band lies 0.87 eV lower. Among the states within 0.1 eV of the edge, that vertical distance falls to about 0.72 eV.", "The remaining notes are on the crystal's structure and ground state.", "Its volume ends 5% smaller than in the measured structure from which it began. The calculation leaves out thermal and zero-point expansion.", "In our tests on crystals of molecules, so narrow a gap in r²SCAN+rVV10 was typically 40 to 50% narrower than HSE06's."], "on_the_method": {"known_error": "We have no test on crystals of molecules or on bands as narrow as its electrons' and holes', whose masses depend strongly on the functional, and whose real carriers often hop as small polarons."}}, "run_times": {"this_property": ["r²SCAN+rVV10 single point with band energies, 4 runs (65 atoms, 36 k-points): from 15 s (bands at 52 k-points) to 2.7 min (bands at 320 k-points) on 16 vCPUs, summing to 5.1 min.", "BoltzTraP2, band interpolation and Boltzmann transport (65 atoms, 2 bands, 306 irreducible k-points): 2 s on 4 vCPUs (AMD EPYC).", "Together these used 81 vCPU-minutes."]}}